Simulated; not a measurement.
{"formula": "TaRhIrGa", "space_group": "I-4m2", "property": "plasma frequency and Fermi velocity", "method": {"name": "r²SCAN", "program": "The DFT code and BoltzTraP2 26.3.1", "known_error": "In our tests on 28 metals, its plasma frequencies missed the measured ones by 13% in the median and were mostly too high, most of all in the magnets Fe and FeSn, at 1.7 and 2.6 times the measured."}, "notes": ["BoltzTraP2 interpolated the bands from 725 irreducible k-points. The sums over the Fermi surface are at 300 K, without spin–orbit coupling. The plasma frequency is Drude's, unscreened. All electrons are taken to have one mean free path λ, which isn't calculated. Correlations that make electrons heavier are left out."], "structure": {"cell": {"a": 4.016, "c": 7.352}, "sites": [["Ta", "2a", 0, 0, 0], ["Rh", "2c", 0, 0.5, 0.25], ["Ir", "2d", 0, 0.5, 0.75], ["Ga", "2b", 0, 0, 0.5]], "relaxed_in": "r²SCAN", "starting_structure": "a calculated one from the Alexandria database"}, "values": {"plasma_frequency_eV": 2.64, "rms_fermi_velocity_1e5_m_per_s": 4.49, "resistivity_times_mean_free_path_1e-16_ohm_m2": 38.3, "lowest_plasma_frequency_eV": 1.75, "highest_plasma_frequency_eV": 3.85, "resistivity_times_mean_free_path_along_best_axis_1e-16_ohm_m2": 19.7, "resistivity_times_mean_free_path_along_worst_axis_1e-16_ohm_m2": 72.6}, "ground_state": {"method": "r²SCAN", "program": "dft", "energy_above_hull_meV_per_atom": 0, "magnetic_order": "none"}, "notes_on_the_results": {"notes": ["The plasma frequency is 1.75 eV in the ab plane and 3.85 along c, with a root mean square of 2.64. On their own k-mesh, these sums have 0.20 states per eV and atom at the Fermi level.", "The resistivity times λ is 72.6 × 10⁻¹⁶ Ω m² in the ab plane and 19.7 along c, with a harmonic mean of 38.3."]}, "run_times": {"this_property": ["r²SCAN single point with band energies, 5 runs (4 atoms, 800 k-points): from 11 s (bands at 114 k-points) to 32 s (bands at 725 k-points) on 4 vCPUs (AMD EPYC), summing to 95 s.", "BoltzTraP2, band interpolation and Boltzmann transport, 3 runs (4 atoms, 5 bands): from 9 s (114 irreducible k-points) to 14 s (725 irreducible k-points) on 4 vCPUs (AMD EPYC), summing to 34 s.", "Together these used 8.6 vCPU-minutes."]}}